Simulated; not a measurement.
{"formula": "CuPO3", "space_group": "Pbcm", "property": "Bader charges", "method": {"name": "r²SCAN+rVV10, with Bader's analysis of the density", "program": "our DFT code", "known_error": "In our tests on over 100 crystals, our DFT code's and VASP's mean charges of an element differed by 0.01 e in the median, and by about 0.3 e at most, in perchlorates, where our DFT code's match a calculation with all the electrons."}, "notes": ["Sites are numbered by element in the order of the structure's list, and are given only where an element's atoms differ by 0.05 e or more.", "A Bader charge is not an oxidation state: in a salt it's usually smaller, and in an alloy it also counts how the atoms share the space.", "Our own script averages the atoms' charges, and gives any maximum of the density on a bond between two like atoms of a non-metal or metalloid to those atoms.", "The remaining notes are on the crystal's structure and ground state.", "r²SCAN binds monovalent Cu in oxides too weakly against divalent Cu and the metal, by about 0.1 eV for each Cu atom in our test against measurement. So it makes Cu₂O unstable against CuO and Cu, though the real one is stable.", "r²SCAN+rVV10 puts Cu's and Ag's filled d levels too high, so such a compound's gap is typically 0.8 to 1.5 eV too narrow, and can close."], "structure": {"cell": {"a": 5.041, "b": 9.795, "c": 5.123}, "sites": [["Cu", "4d", 0.0656, 0.0514, 0.25], ["P", "4d", 0.3929, 0.7896, 0.25], ["O", "4c", 0.4241, 0.25, 0], ["O", "4d", 0.158, 0.6984, 0.25], ["O", "4d", 0.3577, 0.9405, 0.25]], "relaxed_in": "r²SCAN+rVV10", "starting_structure": "a calculated one from the Alexandria database"}, "values": {"mean_charges_e": {"Cu": 0.72, "P": 3.86, "O": -1.52}, "charges_of_unlike_sites_e": {"O1": -1.59, "O2": -1.51, "O3": -1.48}, "mean_basin_volumes_Å3": {"Cu": 16.7, "P": 2.8, "O": 14.6}}, "ground_state": {"method": "r²SCAN+rVV10", "program": "our DFT code", "energy_above_hull_meV_per_atom": 154, "magnetic_order": "none"}, "notes_on_the_results": {"notes": ["The remaining notes are on the crystal's structure and ground state.", "The crystal's relaxation began in space group P2_1/c with 20 atoms in the primitive cell, and ended within 0.03 Å of the higher symmetry of space group Pbcm.", "Another structure of this formula, one from the Materials Project in space group R-3, lies 60 meV per atom below the crystal."]}, "run_times": {"this_property": ["Our DFT code, r²SCAN+rVV10 single point with Bader charges (20 atoms, 144 k-points): 24 s on 16 vCPUs (Intel Xeon)."]}}